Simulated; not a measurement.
{"material": "amorphous Sb₃₅Ge₂₅Se₄₀", "family": "selector and phase-change alloys", "design": {"base": "Ge", "second": "Sb", "second_percent": 35, "third": "Se", "third_percent": 40, "fourth": null, "fourth_percent": 0}, "nominal_atomic_percent": {"Ge": 25.0, "Sb": 35.0, "Se": 40.0}, "method": "One cell of this glass, which learned potentials quenched from the melt and DFT then relaxed. One cell's values scatter about the glass's. The melts were cooled under a load, which was chosen to bring six trial glasses near their measured densities. So fast a quench leaves more disorder than a real glass has, and the composition may really crystallise or unmix. VASP then calculated the cells in r²SCAN+rVV10 at one k-point, without spin. A learned potential proposes how the ions follow a strain or a field, and directions in which it slides are pinned. That can leave one cell's modulus a fifth too high. The moduli are Voigt's averages, an upper bound. Neighbours are counted within 0.4 Å of the sum of their covalent radii but not across four-membered rings, and their means are over the atoms. The mean bond length averages each kind of bond's median. The formation energy is from the elements' crystals and molecules, with no correction. The electrons' responses are plain r²SCAN's. The spectrum is of independent electrons on a finer mesh, with the empty bands raised by HSE06's shift. Tauc's line is fitted where α is 100,000 to 400,000 per cm. The index is at 1550 nm, from that spectrum alone. The index leaves out the defects' absorption, below the Tauc gap or under 0.25 eV in r²SCAN. A nearly gapless cell's index can be a fifth from the others'.", "check_against_measurements": {"summary": "Against measurements on chalcogenide films and glasses, this method's mean error, and its root-mean-square error in a change, were: density 3% low and 4% (32 cases, and 1 with no value); Young's modulus 14% low and 20% (32 cases); index 7% high and 11% (18 cases); dielectric constant κ 4% high and 24% (8 cases, and 2 with no value); Tauc gap 22% low and 29% (27 cases). Over amorphous materials of all sorts, they were 1% high and 2% for 50 bond lengths, and 1% high and 13% for 53 coordination numbers. Between like materials the Tauc gap did no better than predicting no change. There were too few cases to judge dielectric constant κ. No formation energy or thermal conductivity was compared.", "properties": {"density": {"bar": "met", "least_change_taken_as_resolved": "10%"}, "Young's modulus": {"bar": "missed, with an error in a change of 20%, against a bar of 13% and 44% for predicting no change", "least_change_taken_as_resolved": "22%"}, "refractive index": {"bar": "missed, with an error in a change of 11%, against a bar of 3.5% and 22% for predicting no change", "least_change_taken_as_resolved": "13%"}, "mean bond length": {"bar": "missed, with an error in a change of 2.7% among films, against a bar of 2% and 22% for predicting no change", "least_change_taken_as_resolved": "4%"}, "mean coordination number": {"bar": "missed, with an error in a change of 13% (15% among films), against a bar of 10% and 69% for predicting no change", "least_change_taken_as_resolved": "17%"}}, "failed": {"Tauc gap, between like materials": "an error in a change of 29%, against a bar of 9% and 24% for predicting no change"}}, "atoms_in_the_cell": {"Ge": 24, "Sb": 34, "Se": 39}, "density_g_per_cm3": 5.351, "youngs_modulus_gpa": 33.933, "mean_coordination": 2.928, "mean_bond_length_angstrom": 2.614, "formation_energy_ev_per_atom": -0.07, "bulk_modulus_gpa": 25.726, "shear_modulus_gpa": 13.253, "failures": [], "structure_from_the_learned_potential": {"cubic_cell_side_angstrom": 14.09, "positions_angstrom": {"Ge": [[4.519, 7.006, 1.089], [11.999, 7.634, 2.506], [5.867, 10.193, 9.476], [4.899, 9.282, 7.278], [8.967, 12.18, 4.838], [0.049, 10.204, 14.056], [8.776, 5.699, 1.786], [10.292, 11.683, 6.845], [9.581, 2.09, 10.765], [11.835, 9.88, 6.061], [5.79, 0.185, 10.765], [7.428, 1.697, 9.557], [7.191, 4.642, 0.189], [6.775, 7.698, 12.523], [3.156, 12.065, 13.495], [2.253, 7.427, 9.054], [5.438, 12.975, 13.94], [7.123, 5.199, 7.654], [11.681, 9.91, 3.556], [8.468, 8.673, 7.313], [8.466, 4.17, 4.42], [0.758, 12.018, 4.057], [13.443, 6.559, 10.889], [0.56, 1.261, 8.554]], "Sb": [[1.849, 1.369, 1.887], [1.029, 13.625, 13.912], [1.212, 2.985, 5.548], [13.542, 1.609, 3.608], [11.978, 9.618, 10.461], [10.097, 13.581, 10.602], [13.069, 11.699, 2.077], [12.788, 13.82, 11.599], [8.238, 1.305, 7.023], [10.082, 3.012, 13.254], [1.491, 3.076, 10.363], [2.567, 7.735, 13.474], [10.48, 13.096, 1.422], [4.93, 11.259, 3.43], [10.72, 0.038, 7.895], [6.433, 12.871, 5.326], [2.133, 0.411, 6.522], [4.474, 2.07, 12.266], [12.298, 5.4, 4.075], [12.506, 2.281, 7.35], [9.331, 9.787, 0.003], [4.504, 8.412, 11.311], [9.884, 0.388, 3.851], [1.467, 9.582, 5.085], [3.949, 3.547, 7.903], [13.475, 5.272, 13.277], [1.789, 5.723, 2.78], [13.074, 2.722, 11.644], [9.399, 3.981, 6.894], [7.053, 0.569, 3.118], [5.085, 5.259, 5.809], [2.96, 13.456, 3.641], [11.377, 3.733, 9.579], [4.207, 12.477, 9.407]], "Se": [[4.859, 1.096, 0.568], [10.368, 7.169, 0.671], [3.073, 3.641, 3.852], [7.93, 6.455, 3.84], [6.634, 8.106, 0.799], [4.92, 4.643, 0.798], [13.573, 13.442, 5.466], [1.9, 4.95, 13.275], [6.716, 8.995, 5.698], [11.163, 7.181, 10.443], [8.375, 9.29, 11.784], [3.539, 7.263, 6.796], [10.577, 7.867, 6.533], [3.951, 6.122, 10.303], [0.469, 5.611, 8.921], [8.825, 10.721, 8.512], [10.023, 3.775, 2.639], [4.645, 1.24, 7.107], [7.696, 7.141, 8.966], [0.478, 6.489, 4.898], [6.188, 3.811, 9.505], [0.267, 8.807, 11.142], [7.76, 5.535, 12.159], [3.915, 7.446, 3.313], [13.933, 9.661, 7.148], [13.941, 7.915, 1.085], [9.32, 10.247, 3.417], [2.245, 0.793, 11.767], [7.703, 2.341, 14.056], [6.69, 11.866, 1.501], [11.552, 1.017, 0.173], [7.164, 13.054, 12.303], [2.755, 10.206, 0.826], [13.504, 4.062, 2.216], [13.984, 13.206, 9.364], [3.403, 10.95, 6.243], [2.803, 11.271, 11.289], [6.463, 2.968, 4.113], [11.531, 10.608, 12.956]]}}, "structure_relaxed_by_dft": {"cubic_cell_side_angstrom": 14.064, "positions_angstrom": {"Ge": [[4.541, 7.108, 1.087], [11.878, 7.68, 2.549], [5.849, 10.145, 9.373], [4.78, 9.188, 7.187], [8.903, 12.03, 4.79], [0.296, 9.916, 0.124], [9.025, 5.56, 1.75], [10.198, 11.538, 6.827], [9.741, 2.08, 10.766], [11.655, 9.714, 5.94], [5.927, 0.136, 10.756], [7.607, 1.595, 9.543], [7.267, 4.645, 0.266], [6.818, 7.727, 12.492], [2.937, 12.258, 13.615], [2.306, 7.361, 9.088], [5.25, 13.145, 14.054], [7.221, 5.114, 7.587], [11.655, 10.011, 3.446], [8.291, 8.563, 7.268], [8.57, 4.163, 4.513], [0.718, 12.141, 3.917], [13.409, 6.822, 10.634], [0.522, 1.143, 8.653]], "Sb": [[1.762, 1.446, 1.858], [0.664, 13.755, 13.858], [1.108, 2.978, 5.595], [13.41, 1.668, 3.585], [11.553, 9.717, 10.709], [10.272, 13.541, 10.53], [13.21, 11.926, 1.73], [12.913, 12.735, 11.389], [8.416, 1.227, 7.026], [10.123, 2.954, 13.279], [1.522, 3.055, 10.288], [2.605, 7.71, 13.358], [10.432, 13.042, 1.369], [4.736, 11.207, 3.695], [10.902, 13.995, 7.81], [6.421, 12.73, 5.502], [2.062, 0.396, 6.532], [4.626, 2.137, 12.096], [12.265, 5.402, 4.022], [12.527, 2.384, 7.492], [8.999, 10.391, 13.908], [4.522, 8.177, 11.123], [9.676, 0.317, 3.787], [1.314, 9.608, 4.9], [4.027, 3.599, 7.876], [13.535, 5.631, 13.015], [1.831, 5.616, 2.75], [13.194, 2.994, 11.878], [9.586, 3.925, 6.964], [6.774, 0.416, 3.208], [5.194, 5.172, 5.665], [2.963, 13.634, 3.674], [11.472, 3.875, 9.728], [4.195, 12.47, 9.509]], "Se": [[4.768, 1.365, 0.54], [10.445, 7.092, 0.644], [3.137, 3.608, 4.005], [8.19, 6.423, 3.79], [6.633, 8.238, 0.775], [5.0, 4.731, 0.951], [13.379, 13.436, 5.321], [2.035, 5.158, 12.998], [6.572, 8.744, 5.58], [11.054, 7.053, 10.435], [8.303, 9.366, 11.614], [3.318, 7.301, 6.784], [10.422, 7.726, 6.624], [4.064, 5.858, 10.077], [0.417, 5.749, 8.75], [8.446, 10.681, 8.358], [10.041, 3.554, 2.71], [4.531, 1.157, 7.247], [7.559, 7.072, 8.967], [0.534, 6.252, 4.919], [6.3, 3.696, 9.432], [0.018, 9.149, 10.715], [7.737, 5.537, 12.169], [3.829, 7.558, 3.285], [13.803, 9.626, 6.984], [0.071, 8.044, 1.758], [9.219, 10.185, 3.245], [2.493, 0.854, 11.427], [7.698, 2.312, 14.001], [6.544, 12.141, 1.75], [11.571, 0.906, 0.055], [7.053, 12.987, 12.496], [2.7, 10.416, 1.046], [13.428, 4.14, 2.072], [0.187, 12.889, 9.213], [3.268, 10.913, 6.188], [3.285, 11.078, 11.551], [6.482, 3.058, 4.497], [11.492, 10.232, 13.323]]}}, "run_times": ["melt and quench on a learned NEP in LAMMPS, and an anneal on PET-MAD-S 1.6, 6 runs (97 to 103 atoms): 1,069 to 1,158 s each on 4 vCPUs (AMD EPYC).", "r²SCAN+rVV10 relaxation in VASP, 6 runs (97 to 103 atoms): 406 to 969 s each on 16 vCPUs (AMD EPYC, Intel Xeon).", "r²SCAN response to a field in VASP, with no result, 2 runs: 145 to 5,416 s each on 16 vCPUs (Intel Xeon).", "r²SCAN+rVV10 elastic constants in VASP, 6 runs (97 to 103 atoms): 554 to 1,429 s each on 16 vCPUs (AMD EPYC, Intel Xeon).", "HSE06 levels in VASP, 4 runs (97 to 103 atoms): 136 to 205 s each on 16 vCPUs (AMD EPYC, Intel Xeon).", "r²SCAN optical spectrum in VASP, 4 runs (97 to 103 atoms): 341 to 523 s each on 16 vCPUs (AMD EPYC, Intel Xeon).", "r²SCAN response to a field in VASP, 2 runs (103 atoms): 1,503 to 2,005 s each on 16 vCPUs (AMD EPYC).", "r²SCAN+rVV10 force constants in VASP, 2 runs (103 atoms): 646 to 710 s each on 16 vCPUs (AMD EPYC)."]}